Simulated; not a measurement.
{"series": "Ions by the loss of I from MI4, in the gas", "what_changes": "the central atom, M", "about": "These values are gathered from the members' own records, and the series may have further members that aren't given here. A pair of members is compared in the methods that have both. The methods disagree on it if two put it in opposite orders, each by more than any stated margin, and it's otherwise too close to tell if one is within that margin. Signs are counted likewise. A percentage is null where the mean size is within the margin. Agreement between methods doesn't show that they're right.", "quantities": [{"quantity": "the threshold at 0 K of dissociative attachment, with the electron on what is lost, in eV", "methods_and_checks": ["A threshold is the least energy that an electron has to bring for the parts at rest, with no barrier or resonance calculated, and a negative one means that the step gives out energy. Single points in PySCF, in a triple-zeta basis with diffuse functions (quadruple zeta for CCSD(T)), on ωB97X-D3(BJ) structures, with a shared spin–orbit shift and, unless the value is vertical, zero-point energy. A member may never have been made. Each ion has the lowest form that any start reached. Other isomers weren't searched for, and may lie lower. Thresholds of attachment aren't checked against measurements."], "members": [{"member": "e⁻ + TiI4 → TiI3 + I⁻", "note": "ωB97M-V is 0.57 eV from CCSD(T) for this value, so the main value is unsure. CCSD(T) is unsure, since its triples move it by 0.90 eV for this value.", "ωB97M-V": -0.89, "PBE0-D3(BJ)": -0.53, "r²SCAN-D4": -0.31, "B2GP-PLYP-D3(BJ)": 0.16, "CCSD(T)": -0.32}, {"member": "e⁻ + ZrI4 → ZrI3 + I⁻", "ωB97M-V": 0.28, "PBE0-D3(BJ)": 0.45, "r²SCAN-D4": 0.41, "B2GP-PLYP-D3(BJ)": 0.72, "CCSD(T)": 0.43}, {"member": "e⁻ + HfI4 → HfI3 + I⁻", "ωB97M-V": 0.65, "PBE0-D3(BJ)": 0.76, "r²SCAN-D4": 0.69, "B2GP-PLYP-D3(BJ)": 0.99, "CCSD(T)": 0.72}, {"member": "e⁻ + VI4 → VI3 + I⁻", "note": "ωB97M-V is 0.62 eV from CCSD(T) for this value, so the main value is unsure. CCSD(T) is unsure, since its triples move it by 0.99 eV for this value. Its own record has more doubts.", "ωB97M-V": -1.54, "PBE0-D3(BJ)": -1.18, "r²SCAN-D4": -0.88, "CCSD(T)": -0.93}, {"member": "e⁻ + NbI4 → NbI3 + I⁻", "ωB97M-V": -0.34, "PBE0-D3(BJ)": -0.11, "r²SCAN-D4": -0.11, "B2GP-PLYP-D3(BJ)": 0.22, "CCSD(T)": -0.16}, {"member": "e⁻ + TaI4 → TaI3 + I⁻", "note": "The singlet of TaI3 lies too close to its triplet to be sure of its spin.", "ωB97M-V": 0.04, "PBE0-D3(BJ)": 0.21, "r²SCAN-D4": 0.16, "B2GP-PLYP-D3(BJ)": 0.5, "CCSD(T)": 0.11}, {"member": "e⁻ + MoI4 → MoI3 + I⁻", "ωB97M-V": -0.9, "PBE0-D3(BJ)": -0.63, "r²SCAN-D4": -0.53, "B2GP-PLYP-D3(BJ)": -0.26, "CCSD(T)": -0.7}, {"member": "e⁻ + ReI4 → ReI3 + I⁻", "ωB97M-V": -0.98, "PBE0-D3(BJ)": -0.72, "r²SCAN-D4": -0.66, "B2GP-PLYP-D3(BJ)": -0.37, "CCSD(T)": -0.88}, {"member": "e⁻ + RuI4 → RuI3 + I⁻", "note": "The double hybrid lies 0.64 eV outside the other functionals' range for this value. Either side may be wrong, as where one determinant describes a species badly.", "ωB97M-V": -1.44, "PBE0-D3(BJ)": -1.22, "r²SCAN-D4": -1.15, "B2GP-PLYP-D3(BJ)": -0.51, "CCSD(T)": -1.21}, {"member": "e⁻ + OsI4 → OsI3 + I⁻", "ωB97M-V": -1.03, "PBE0-D3(BJ)": -0.71, "r²SCAN-D4": -0.7, "B2GP-PLYP-D3(BJ)": -0.27, "CCSD(T)": -0.85}, {"member": "e⁻ + RhI4 → RhI3 + I⁻", "note": "The methods disagree on the spin of RhI3: the triplet is lower in r²SCAN-D4, by up to 0.04 eV. The relaxed RhI3 is taken as the singlet in every method.", "ωB97M-V": -1.85, "PBE0-D3(BJ)": -1.42, "r²SCAN-D4": -1.21, "B2GP-PLYP-D3(BJ)": -1.4, "CCSD(T)": -1.61}, {"member": "e⁻ + IrI4 → IrI3 + I⁻", "note": "The methods disagree on the spin of IrI3: the triplet is lower in PBE0-D3(BJ) and r²SCAN-D4, by up to 0.19 eV. The relaxed IrI3 is taken as the singlet in every method. The methods disagree on the spin of IrI3: the quintet is lower in r²SCAN-D4, by up to 0.07 eV. The relaxed IrI3 is taken as the singlet in every method.", "ωB97M-V": -1.24, "PBE0-D3(BJ)": -0.9, "r²SCAN-D4": -0.8, "B2GP-PLYP-D3(BJ)": -0.79, "CCSD(T)": -1.14}, {"member": "e⁻ + PtI4 → PtI3 + I⁻", "ωB97M-V": -1.98, "PBE0-D3(BJ)": -1.72, "r²SCAN-D4": -1.64, "B2GP-PLYP-D3(BJ)": -1.62, "CCSD(T)": -1.99}, {"member": "e⁻ + CI4 → CI3 + I⁻", "ωB97M-V": -1.38, "PBE0-D3(BJ)": -1.47, "r²SCAN-D4": -1.68, "B2GP-PLYP-D3(BJ)": -1.25, "CCSD(T)": -1.39}, {"member": "e⁻ + SiI4 → SiI3 + I⁻", "ωB97M-V": -0.15, "PBE0-D3(BJ)": -0.19, "r²SCAN-D4": -0.35, "B2GP-PLYP-D3(BJ)": -0.12, "CCSD(T)": -0.21}, {"member": "e⁻ + GeI4 → GeI3 + I⁻", "ωB97M-V": -0.72, "PBE0-D3(BJ)": -0.69, "r²SCAN-D4": -0.84, "B2GP-PLYP-D3(BJ)": -0.58, "CCSD(T)": -0.68}, {"member": "e⁻ + SnI4 → SnI3 + I⁻", "ωB97M-V": -0.72, "PBE0-D3(BJ)": -0.71, "r²SCAN-D4": -0.85, "B2GP-PLYP-D3(BJ)": -0.62, "CCSD(T)": -0.69}, {"member": "e⁻ + PbI4 → PbI3 + I⁻", "ωB97M-V": -1.41, "PBE0-D3(BJ)": -1.41, "r²SCAN-D4": -1.56, "B2GP-PLYP-D3(BJ)": -1.33, "CCSD(T)": -1.4}, {"member": "e⁻ + SeI4 → SeI3 + I⁻", "ωB97M-V": -2.49, "PBE0-D3(BJ)": -2.3, "r²SCAN-D4": -2.42, "B2GP-PLYP-D3(BJ)": -2.21, "CCSD(T)": -2.39}, {"member": "e⁻ + TeI4 → TeI3 + I⁻", "ωB97M-V": -1.97, "PBE0-D3(BJ)": -1.82, "r²SCAN-D4": -1.96, "B2GP-PLYP-D3(BJ)": -1.77, "CCSD(T)": -1.93}]}, {"quantity": "the threshold at 0 K of dissociative ionisation, in eV", "methods_and_checks": ["A threshold is the least energy that an electron has to bring for the parts at rest, with no barrier or resonance calculated, and a negative one means that the step gives out energy. Single points in PySCF, in a triple-zeta basis with diffuse functions (quadruple zeta for CCSD(T)), on ωB97X-D3(BJ) structures, with a shared spin–orbit shift and, unless the value is vertical, zero-point energy. A member may never have been made. Each ion has the lowest form that any start reached. Other isomers weren't searched for, and may lie lower. The check that follows covers only the members that are marked as within it. On 16 measured thresholds of dissociative ionisation (of halomethanes, three hydrides and three carbonyls), ωB97M-V is off by a mean of 0.25 eV (2.1%), which passes the limit of 3% that was set beforehand, as do its trends."], "members": [{"member": "e⁻ + TiI4 → TiI3⁺ + I + 2 e⁻", "note": "The spin–orbit shift, which is only rough for a transition metal's ions, is 0.32 eV for this value.", "ωB97M-V": 10.65, "PBE0-D3(BJ)": 10.73, "r²SCAN-D4": 10.7, "B2GP-PLYP-D3(BJ)": 10.73, "CCSD(T)": 10.61}, {"member": "e⁻ + ZrI4 → ZrI3⁺ + I + 2 e⁻", "note": "The spin–orbit shift, which is only rough for a transition metal's ions, is 0.31 eV for this value.", "ωB97M-V": 10.76, "PBE0-D3(BJ)": 10.77, "r²SCAN-D4": 10.75, "B2GP-PLYP-D3(BJ)": 10.87, "CCSD(T)": 10.74}, {"member": "e⁻ + HfI4 → HfI3⁺ + I + 2 e⁻", "ωB97M-V": 10.97, "PBE0-D3(BJ)": 10.98, "r²SCAN-D4": 11.0, "B2GP-PLYP-D3(BJ)": 11.06, "CCSD(T)": 10.93}, {"member": "e⁻ + VI4 → VI3⁺ + I + 2 e⁻", "note": "The spin–orbit shift, which is only rough for a transition metal's ions, is 0.34 eV for this value. In the reference determinant of B2GP-PLYP-D3(BJ), VI3⁺ is a mixture of spins (⟨S²⟩ is 1.02, against 0.75 for a pure doublet), which makes B2GP-PLYP-D3(BJ) less sure.", "ωB97M-V": 10.17, "PBE0-D3(BJ)": 10.23, "r²SCAN-D4": 10.17, "B2GP-PLYP-D3(BJ)": 10.36, "CCSD(T)": 10.1}, {"member": "e⁻ + NbI4 → NbI3⁺ + I + 2 e⁻", "note": "The spin–orbit shift, which is only rough for a transition metal's ions, is 0.32 eV for this value.", "ωB97M-V": 10.25, "PBE0-D3(BJ)": 10.3, "r²SCAN-D4": 10.2, "B2GP-PLYP-D3(BJ)": 10.28, "CCSD(T)": 10.11}, {"member": "e⁻ + TaI4 → TaI3⁺ + I + 2 e⁻", "ωB97M-V": 10.12, "PBE0-D3(BJ)": 10.17, "r²SCAN-D4": 10.07, "B2GP-PLYP-D3(BJ)": 10.19, "CCSD(T)": 9.96}, {"member": "e⁻ + MoI4 → MoI3⁺ + I + 2 e⁻", "note": "The spin–orbit shift, which is only rough for a transition metal's ions, is 0.34 eV for this value.", "ωB97M-V": 10.51, "PBE0-D3(BJ)": 10.56, "r²SCAN-D4": 10.52, "B2GP-PLYP-D3(BJ)": 10.58, "CCSD(T)": 10.39}, {"member": "e⁻ + ReI4 → ReI3⁺ + I + 2 e⁻", "ωB97M-V": 9.79, "PBE0-D3(BJ)": 9.84, "r²SCAN-D4": 9.78, "B2GP-PLYP-D3(BJ)": 9.93, "CCSD(T)": 9.68}, {"member": "e⁻ + RuI4 → RuI3⁺ + I + 2 e⁻", "note": "The methods disagree on the spin of RuI3⁺: the triplet is lower in ωB97M-V, by up to 0.07 eV. The relaxed RuI3⁺ is taken as the quintet in every method. The spin–orbit shift, which is only rough for a transition metal's ions, is 0.42 eV for this value.", "ωB97M-V": 10.19, "PBE0-D3(BJ)": 10.09, "r²SCAN-D4": 10.04, "B2GP-PLYP-D3(BJ)": 10.5, "CCSD(T)": 10.14}, {"member": "e⁻ + OsI4 → OsI3⁺ + I + 2 e⁻", "ωB97M-V": 10.1, "PBE0-D3(BJ)": 10.16, "r²SCAN-D4": 10.05, "B2GP-PLYP-D3(BJ)": 10.29, "CCSD(T)": 9.97}, {"member": "e⁻ + RhI4 → RhI3⁺ (rearranged) + I + 2 e⁻", "note": "RhI3⁺ has 2 new I–I contacts at a bonding distance (2.84 Å). So this value isn't comparable with an intact ion's. The quartet of RhI3⁺ lies too close to its doublet to be sure of its spin.", "ωB97M-V": 9.84, "PBE0-D3(BJ)": 10.17, "r²SCAN-D4": 10.65, "B2GP-PLYP-D3(BJ)": 10.58, "CCSD(T)": 10.13}, {"member": "e⁻ + IrI4 → IrI3⁺ + I + 2 e⁻", "note": "The spin–orbit shift, which is only rough for a transition metal's ions, is 0.33 eV for this value. The doublet of IrI3⁺ lies too close to its quartet to be sure of its spin.", "ωB97M-V": 10.07, "PBE0-D3(BJ)": 10.03, "r²SCAN-D4": 9.89, "B2GP-PLYP-D3(BJ)": 10.07, "CCSD(T)": 9.9}, {"member": "e⁻ + PtI4 → PtI3⁺ (rearranged) + I + 2 e⁻", "note": "PtI3⁺ has 1 new I–I contact at a bonding distance (2.88 Å). So this value isn't comparable with an intact ion's. The singlet of PtI3⁺ lies too close to its triplet to be sure of its spin.", "ωB97M-V": 9.62, "PBE0-D3(BJ)": 9.93, "r²SCAN-D4": 10.1, "B2GP-PLYP-D3(BJ)": 10.1, "CCSD(T)": 9.69}, {"member": "e⁻ + CI4 → CI3⁺ + I + 2 e⁻", "note": "It's within the check.", "ωB97M-V": 9.07, "PBE0-D3(BJ)": 8.99, "r²SCAN-D4": 8.76, "B2GP-PLYP-D3(BJ)": 9.01, "CCSD(T)": 9.01}, {"member": "e⁻ + SiI4 → SiI3⁺ + I + 2 e⁻", "ωB97M-V": 10.0, "PBE0-D3(BJ)": 10.07, "r²SCAN-D4": 9.96, "B2GP-PLYP-D3(BJ)": 9.96, "CCSD(T)": 9.93}, {"member": "e⁻ + GeI4 → GeI3⁺ + I + 2 e⁻", "ωB97M-V": 9.85, "PBE0-D3(BJ)": 9.91, "r²SCAN-D4": 9.83, "B2GP-PLYP-D3(BJ)": 9.85, "CCSD(T)": 9.8}, {"member": "e⁻ + SnI4 → SnI3⁺ + I + 2 e⁻", "ωB97M-V": 9.94, "PBE0-D3(BJ)": 9.97, "r²SCAN-D4": 9.93, "B2GP-PLYP-D3(BJ)": 9.93, "CCSD(T)": 9.88}, {"member": "e⁻ + PbI4 → PbI3⁺ (rearranged) + I + 2 e⁻", "note": "PbI3⁺ has 1 new I–I contact at a bonding distance (2.63 Å). So this value isn't comparable with an intact ion's.", "ωB97M-V": 9.27, "PBE0-D3(BJ)": 9.37, "r²SCAN-D4": 9.41, "B2GP-PLYP-D3(BJ)": 9.3, "CCSD(T)": 9.22}, {"member": "e⁻ + SeI4 → SeI3⁺ + I + 2 e⁻", "ωB97M-V": 7.95, "PBE0-D3(BJ)": 8.32, "r²SCAN-D4": 8.36, "B2GP-PLYP-D3(BJ)": 8.23, "CCSD(T)": 8.05}, {"member": "e⁻ + TeI4 → TeI3⁺ + I + 2 e⁻", "ωB97M-V": 8.22, "PBE0-D3(BJ)": 8.49, "r²SCAN-D4": 8.47, "B2GP-PLYP-D3(BJ)": 8.39, "CCSD(T)": 8.2}], "agreement": {"margin": 0.05, "all methods": {"on_each_member's_sign": {"agree": 20, "disagree": 0}, "on_each_pair's_order": {"agree": 150, "disagree": 22, "too_close_to_tell": 18}}, "PBE0-D3(BJ) against ωB97M-V": {"on_each_member's_sign": {"agree": 20, "disagree": 0}, "on_each_pair's_order": {"agree": 169, "disagree": 7, "too_close_to_tell": 14}, "mean_difference": 0.087, "mean_absolute_difference_as_percent_of_the_mean_size": 1.1, "mean_absolute_difference_in_changes_between_members_as_percent_of_their_mean_size": 16.9}, "r²SCAN-D4 against ωB97M-V": {"on_each_member's_sign": {"agree": 20, "disagree": 0}, "on_each_pair's_order": {"agree": 157, "disagree": 16, "too_close_to_tell": 17}, "mean_difference": 0.065, "mean_absolute_difference_as_percent_of_the_mean_size": 1.6, "mean_absolute_difference_in_changes_between_members_as_percent_of_their_mean_size": 31.2}, "B2GP-PLYP-D3(BJ) against ωB97M-V": {"on_each_member's_sign": {"agree": 20, "disagree": 0}, "on_each_pair's_order": {"agree": 162, "disagree": 15, "too_close_to_tell": 13}, "mean_difference": 0.144, "mean_absolute_difference_as_percent_of_the_mean_size": 1.6, "mean_absolute_difference_in_changes_between_members_as_percent_of_their_mean_size": 24.2}, "CCSD(T) against ωB97M-V": {"on_each_member's_sign": {"agree": 20, "disagree": 0}, "on_each_pair's_order": {"agree": 167, "disagree": 5, "too_close_to_tell": 18}, "mean_difference": -0.045, "mean_absolute_difference_as_percent_of_the_mean_size": 0.9, "mean_absolute_difference_in_changes_between_members_as_percent_of_their_mean_size": 12.8}}}, {"quantity": "the threshold at 0 K of dissociative attachment, with the electron on what remains, in eV", "methods_and_checks": ["A threshold is the least energy that an electron has to bring for the parts at rest, with no barrier or resonance calculated, and a negative one means that the step gives out energy. Single points in PySCF, in a triple-zeta basis with diffuse functions (quadruple zeta for CCSD(T)), on ωB97X-D3(BJ) structures, with a shared spin–orbit shift and, unless the value is vertical, zero-point energy. A member may never have been made. Each ion has the lowest form that any start reached. Other isomers weren't searched for, and may lie lower. Thresholds of attachment aren't checked against measurements."], "members": [{"member": "e⁻ + TiI4 → TiI3⁻ + I", "note": "ωB97M-V is 0.94 eV from CCSD(T) for this value, so the main value is unsure. CCSD(T) is unsure, since its triples move it by 1.41 eV for this value.", "ωB97M-V": -0.8, "PBE0-D3(BJ)": -0.13, "r²SCAN-D4": 0.35, "B2GP-PLYP-D3(BJ)": 0.65, "CCSD(T)": 0.13}, {"member": "e⁻ + ZrI4 → ZrI3⁻ + I", "note": "The singlet of ZrI3⁻ lies too close to its triplet to be sure of its spin.", "ωB97M-V": 1.29, "PBE0-D3(BJ)": 1.59, "r²SCAN-D4": 1.62, "B2GP-PLYP-D3(BJ)": 1.97, "CCSD(T)": 1.6}, {"member": "e⁻ + HfI4 → HfI3⁻ + I", "note": "The triplet of HfI3⁻ lies too close to its singlet to be sure of its spin. In ωB97M-V, HfI3⁻ is a mixture of spins (⟨S²⟩ is 0.46, against 0.00 for a pure singlet), and no energy is corrected for that.", "ωB97M-V": 2.06, "PBE0-D3(BJ)": 2.34, "r²SCAN-D4": 2.29, "B2GP-PLYP-D3(BJ)": 2.58, "CCSD(T)": 2.21}, {"member": "e⁻ + VI4 → VI3⁻ + I", "note": "ωB97M-V is 1.00 eV from CCSD(T) for this value, so the main value is unsure. CCSD(T) is unsure, since its triples move it by 1.64 eV for this value.", "ωB97M-V": -2.28, "PBE0-D3(BJ)": -1.57, "r²SCAN-D4": -0.97, "B2GP-PLYP-D3(BJ)": -0.73, "CCSD(T)": -1.28}, {"member": "e⁻ + NbI4 → NbI3⁻ + I", "note": "ωB97M-V is 0.37 eV from CCSD(T) for this value, so the main value is unsure. CCSD(T) is unsure, since its triples move it by 0.64 eV for this value.", "ωB97M-V": -0.11, "PBE0-D3(BJ)": 0.32, "r²SCAN-D4": 0.45, "B2GP-PLYP-D3(BJ)": 0.74, "CCSD(T)": 0.27}, {"member": "e⁻ + TaI4 → TaI3⁻ + I", "ωB97M-V": 0.93, "PBE0-D3(BJ)": 1.21, "r²SCAN-D4": 1.26, "B2GP-PLYP-D3(BJ)": 1.6, "CCSD(T)": 1.11}, {"member": "e⁻ + MoI4 → MoI3⁻ + I", "note": "ωB97M-V is 0.40 eV from CCSD(T) for this value, so the main value is unsure. CCSD(T) is unsure, since its triples move it by 0.76 eV for this value.", "ωB97M-V": -1.13, "PBE0-D3(BJ)": -0.6, "r²SCAN-D4": -0.34, "B2GP-PLYP-D3(BJ)": -0.15, "CCSD(T)": -0.74}, {"member": "e⁻ + ReI4 → ReI3⁻ + I", "note": "CCSD(T) is unsure, since its triples move it by 0.67 eV for this value.", "ωB97M-V": -1.11, "PBE0-D3(BJ)": -0.56, "r²SCAN-D4": -0.33, "B2GP-PLYP-D3(BJ)": -0.18, "CCSD(T)": -0.88}, {"member": "e⁻ + RuI4 → RuI3⁻ + I", "note": "ωB97M-V is 0.47 eV from CCSD(T) for this value, so the main value is unsure. CCSD(T) is unsure, since its triples move it by 0.92 eV for this value.", "ωB97M-V": -2.49, "PBE0-D3(BJ)": -1.9, "r²SCAN-D4": -1.59, "B2GP-PLYP-D3(BJ)": -1.16, "CCSD(T)": -2.03}, {"member": "e⁻ + OsI4 → OsI3⁻ + I", "note": "ωB97M-V is 0.37 eV from CCSD(T) for this value, so the main value is unsure. CCSD(T) is unsure, since its triples move it by 0.67 eV for this value.", "ωB97M-V": -1.5, "PBE0-D3(BJ)": -0.85, "r²SCAN-D4": -0.63, "B2GP-PLYP-D3(BJ)": -0.36, "CCSD(T)": -1.13}, {"member": "e⁻ + RhI4 → RhI3⁻ + I", "note": "The methods disagree on the spin of RhI3⁻: the doublet is lower in B2GP-PLYP-D3(BJ), by up to 0.02 eV. The relaxed RhI3⁻ is taken as the quartet in every method. ωB97M-V is 0.53 eV from CCSD(T) for this value, so the main value is unsure. Its own record has more doubts.", "ωB97M-V": -2.85, "PBE0-D3(BJ)": -2.27, "r²SCAN-D4": -1.93, "B2GP-PLYP-D3(BJ)": -1.69, "CCSD(T)": -2.32}, {"member": "e⁻ + IrI4 → IrI3⁻ + I", "note": "The quartet of IrI3⁻ lies too close to its doublet to be sure of its spin.", "ωB97M-V": -2.12, "PBE0-D3(BJ)": -1.5, "r²SCAN-D4": -1.26, "B2GP-PLYP-D3(BJ)": -1.22, "CCSD(T)": -1.81}, {"member": "e⁻ + PtI4 → PtI3⁻ + I", "ωB97M-V": -3.18, "PBE0-D3(BJ)": -2.51, "r²SCAN-D4": -2.18, "B2GP-PLYP-D3(BJ)": -2.46, "CCSD(T)": -2.98}, {"member": "e⁻ + CI4 → CI3⁻ + I", "ωB97M-V": -0.83, "PBE0-D3(BJ)": -0.82, "r²SCAN-D4": -1.08, "B2GP-PLYP-D3(BJ)": -0.71, "CCSD(T)": -0.92}, {"member": "e⁻ + SiI4 → SiI3⁻ + I", "ωB97M-V": -0.57, "PBE0-D3(BJ)": -0.35, "r²SCAN-D4": -0.39, "B2GP-PLYP-D3(BJ)": -0.37, "CCSD(T)": -0.52}, {"member": "e⁻ + GeI4 → GeI3⁻ + I", "ωB97M-V": -1.61, "PBE0-D3(BJ)": -1.39, "r²SCAN-D4": -1.47, "B2GP-PLYP-D3(BJ)": -1.36, "CCSD(T)": -1.51}, {"member": "e⁻ + SnI4 → SnI3⁻ + I", "ωB97M-V": -1.71, "PBE0-D3(BJ)": -1.54, "r²SCAN-D4": -1.61, "B2GP-PLYP-D3(BJ)": -1.58, "CCSD(T)": -1.67}, {"member": "e⁻ + PbI4 → PbI3⁻ + I", "ωB97M-V": -2.8, "PBE0-D3(BJ)": -2.61, "r²SCAN-D4": -2.7, "B2GP-PLYP-D3(BJ)": -2.68, "CCSD(T)": -2.78}, {"member": "e⁻ + SeI4 → SeI3⁻ + I", "ωB97M-V": -3.39, "PBE0-D3(BJ)": -3.01, "r²SCAN-D4": -3.05, "B2GP-PLYP-D3(BJ)": -3.07, "CCSD(T)": -3.26}, {"member": "e⁻ + TeI4 → TeI3⁻ + I", "ωB97M-V": -2.87, "PBE0-D3(BJ)": -2.5, "r²SCAN-D4": -2.55, "B2GP-PLYP-D3(BJ)": -2.57, "CCSD(T)": -2.77}], "agreement": {"margin": 0.05, "all methods": {"on_each_member's_sign": {"agree": 18, "disagree": 2}, "on_each_pair's_order": {"agree": 167, "disagree": 18, "too_close_to_tell": 5}}, "PBE0-D3(BJ) against ωB97M-V": {"on_each_member's_sign": {"agree": 19, "disagree": 1}, "on_each_pair's_order": {"agree": 177, "disagree": 5, "too_close_to_tell": 8}, "mean_difference": 0.421, "mean_absolute_difference_as_percent_of_the_mean_size": 23.6, "mean_absolute_difference_in_changes_between_members_as_percent_of_their_mean_size": 13.9}, "r²SCAN-D4 against ωB97M-V": {"on_each_member's_sign": {"agree": 18, "disagree": 2}, "on_each_pair's_order": {"agree": 170, "disagree": 14, "too_close_to_tell": 6}, "mean_difference": 0.548, "mean_absolute_difference_as_percent_of_the_mean_size": 32.2, "mean_absolute_difference_in_changes_between_members_as_percent_of_their_mean_size": 28.1}, "B2GP-PLYP-D3(BJ) against ωB97M-V": {"on_each_member's_sign": {"agree": 18, "disagree": 2}, "on_each_pair's_order": {"agree": 167, "disagree": 17, "too_close_to_tell": 6}, "mean_difference": 0.716, "mean_absolute_difference_as_percent_of_the_mean_size": 40.2, "mean_absolute_difference_in_changes_between_members_as_percent_of_their_mean_size": 31.3}, "CCSD(T) against ωB97M-V": {"on_each_member's_sign": {"agree": 18, "disagree": 2}, "on_each_pair's_order": {"agree": 179, "disagree": 5, "too_close_to_tell": 6}, "mean_difference": 0.29, "mean_absolute_difference_as_percent_of_the_mean_size": 16.8, "mean_absolute_difference_in_changes_between_members_as_percent_of_their_mean_size": 17.5}}}]}